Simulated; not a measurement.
{"formula": "CaMgAu", "space_group": "I4/mmm", "property": "plasma frequency and Fermi velocity", "method": {"name": "r²SCAN", "program": "The DFT code and BoltzTraP2 26.3.1", "known_error": "In our tests on 28 metals, its plasma frequencies missed the measured ones by 13% in the median and were mostly too high, most of all in the magnets Fe and FeSn, at 1.7 and 2.6 times the measured."}, "notes": ["BoltzTraP2 interpolated the bands from 335 irreducible k-points. The sums over the Fermi surface are at 300 K, without spin–orbit coupling. The plasma frequency is Drude's, unscreened. All electrons are taken to have one mean free path λ, which isn't calculated. Correlations that make electrons heavier are left out."], "caution": "The crystal's structure or ground state is in some doubt; see the notes after the results.", "values": {"plasma_frequency_eV": 4.76, "rms_fermi_velocity_1e5_m_per_s": 6.53, "resistivity_times_mean_free_path_1e-16_ohm_m2": 15.6, "lowest_plasma_frequency_eV": 2.89, "highest_plasma_frequency_eV": 5.46, "resistivity_times_mean_free_path_along_best_axis_1e-16_ohm_m2": 12.1, "resistivity_times_mean_free_path_along_worst_axis_1e-16_ohm_m2": 37.0}, "structure": {"cell": {"a": 4.298, "c": 15.502}, "sites": [["Ca", "4e", 0, 0, 0.177], ["Mg", "4c", 0, 0.5, 0], ["Au", "4e", 0, 0, 0.38]], "relaxed_in": "r²SCAN", "starting_structure": "a calculated one from the Alexandria database"}, "ground_state": {"method": "r²SCAN", "program": "dft", "energy_above_hull_meV_per_atom": 37, "magnetic_order": "none"}, "notes_on_the_results": {"notes": ["The plasma frequency is 5.46 eV in the ab plane and 2.89 along c, with a root mean square of 4.76. On their own k-mesh, these sums have 0.49 states per eV and atom at the Fermi level.", "The resistivity times λ is 12.1 × 10⁻¹⁶ Ω m² in the ab plane and 37.0 along c, with a harmonic mean of 15.6.", "The remaining notes are on the crystal's structure and ground state.", "The crystal lies 37 meV per atom above another structure of this formula, one from OQMD in space group Pnma."]}, "run_times": {"this_property": ["r²SCAN single point with band energies, 2 runs (6 atoms, 400 k-points): 17 s (bands at 60 k-points) and 28 s (bands at 161 k-points) on 4 vCPUs (Intel Xeon).", "r²SCAN single point with band energies, 3 runs (6 atoms, 400 k-points): from 8 s (bands at 335 k-points) to 11 s (bands at 320 k-points) on 16 vCPUs (Intel Xeon), summing to 29 s.", "BoltzTraP2, band interpolation and Boltzmann transport, 3 runs (6 atoms, 5 bands): from 5 s (60 irreducible k-points) to 8 s (335 irreducible k-points) on 4 vCPUs (AMD EPYC), summing to 19 s.", "Together these used 12 vCPU-minutes."]}}